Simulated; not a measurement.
{"material": "ZnO/Cd₀.₁₂₅Zn₀.₈₇₅O on Cd₀.₁₂₅Zn₀.₈₇₅O(0001)", "family": "junctions of wurtzite nitrides and oxides", "design": {"substrate": "Cd0.125Zn0.875O", "face": "0001", "first": "ZnO", "second": "Cd0.125Zn0.875O"}, "junction": "ZnO/Cd₀.₁₂₅Zn₀.₈₇₅O on Cd₀.₁₂₅Zn₀.₈₇₅O(0001)", "substrate": "Cd0.125Zn0.875O", "face": "0001", "method": "VASP. Each layer is strained to the substrate's lattice and relaxed in r²SCAN+rVV10. Its band edges are HSE06's, plus the shift that spin–orbit coupling gives the valence edge in r²SCAN. A superlattice of the two, relaxed in r²SCAN, lines them up. An alloy's conduction edge is the centre of its lowest unfolded valley.", "check_against_measurements": {"summary": "Against ten measured wurtzite junctions, all with GaN or ZnO as one side, changes in the barrier for holes were worse than predicting none. That comes from ScAlN on GaN, which missed a second-hand value (Jin et al., 2020, as quoted by Lonergan et al., 2026) by 0.79 eV. Our DFT code gives the same barrier within 0.01, and the cause is unchecked. Scandium was left out of these rules after that was seen. The other nine missed by 0.07 on average, where their measured barriers average only 0.11 and none is over 0.25, so they miss the bar too. Of four barriers for electrons, two came out at about half the measured value, and one at over twice it. Larger barriers are unchecked, and the gaps weren't scored.", "properties": {"barrier for electrons": {"bar": "missed, with only four measured junctions against the six needed, which were 0.18 eV off on barriers that average 0.33", "least_change_taken_as_resolved": "0.35 eV"}, "barrier for holes": {"bar": "missed, with an error in a change of 0.25 eV, or 0.09 without one junction with scandium, where predicting no change has 0.17 and the bar is half of that", "least_change_taken_as_resolved": "0.35 eV"}}, "failed": {"barrier for holes, counting one junction with scandium, which was then left out of the family": "an error in a change of 0.25 eV, against a bar of 0.09 and 0.17 for predicting no change"}}, "limits": "The atoms are at rest and the interfaces abrupt. Each layer is taken as coherent and uniform, whether or not it could be grown so. This method's gaps are mostly too small, by up to about 0.3 eV in cubic III–V compounds, 0.5 in cubic II–VI ones and 0.9 in ZnO, so it can close a narrow gap that is really open. On this polar face the layers' polarisation gives them fields. The barriers are the steps at the interfaces, without those. An alloy's small cell can split its top valence bands without any strain, which lifts its valence edge. The small cell also mixes the valleys, so the conduction edge can lie 0.3 eV above the cell's lowest level, and is then uncertain by about 0.1. The line-up is the mean over two cuts of the alloy's cell, of which the first is shown.", "definition": "A barrier is the step in energy that a carrier meets in passing from the first layer into the second, as the mean of the superlattice's two interfaces. For electrons it is the second layer's conduction edge less the first's, and for holes the first layer's valence edge less the second's.", "barriers_eV": {"HSE06": {"electrons": -0.286, "holes": -0.054}, "HSE06 with spin–orbit coupling": {"electrons": -0.286, "holes": -0.052}}, "alignment_as_calculated": "of type I, with both carriers in the second layer, though its smaller barrier is near enough to zero for the method's error to change the type", "fields_along_0001_in_the_superlattices_layers_MV_per_cm": [2.7, -2.0], "first_layer": {"material": "ZnO", "cell": "four atoms", "unstrained_a_by_Vegards_law_A": 3.228, "mean_strain_in_plane_percent": 1.43, "strain_along_growth_axis_percent": -1.64, "mean_tensile_stress_in_plane_GPa": 2.7, "mean_bond_lengths_A": {"Zn–O": 1.979}, "band_gap_eV": {"HSE06": 2.499, "HSE06 with spin–orbit coupling": 2.479}, "HSE06_valleys_above_conduction_edge_eV": {"Γ": [-0.0], "U": [4.84, 4.84, 4.84], "M": [5.27, 5.27, 5.27], "K": [7.15]}, "r2SCAN_splitting_of_top_two_valence_bands_eV": 0.039, "structure_before_relaxing": {"cell_A": [[3.274, 0.0, 0.0], [-1.637, 2.835, 0.0], [0.0, 0.0, 5.17]], "symbols": ["Zn", "O", "Zn", "O"], "positions_A": [[-0.0, 1.89, 1.292], [-0.0, 1.89, 3.231], [1.637, 0.945, 3.877], [1.637, 0.945, 0.646]]}, "structure_after_relaxing": {"cell_A": [[3.274, 0.0, 0.0], [-1.637, 2.835, 0.0], [0.0, 0.0, 5.129]], "symbols": ["Zn", "O", "Zn", "O"], "positions_A": [[-0.0, 1.89, 1.251], [0.0, 1.89, 3.237], [1.637, 0.945, 3.815], [1.637, 0.945, 0.673]]}}, "second_layer": {"material": "Cd0.125Zn0.875O", "cell": "one special quasirandom structure of 32 atoms", "unstrained_a_by_Vegards_law_A": 3.274, "mean_strain_in_plane_percent": 0.0, "strain_along_growth_axis_percent": -0.25, "mean_tensile_stress_in_plane_GPa": -0.2, "mean_bond_lengths_A": {"Cd–O": 2.16, "Zn–O": 1.976}, "band_gap_eV": {"HSE06": 2.159, "HSE06 with spin–orbit coupling": 2.14}, "HSE06_valleys_above_conduction_edge_eV": {"Γ": [0.0], "U": [4.79, 4.77, 4.79], "M": [5.18, 5.18, 5.18], "K": [6.72]}, "r2SCAN_splitting_of_top_two_valence_bands_by_strain_and_the_cells_low_symmetry_eV": 0.034, "structure_before_relaxing": {"cell_A": [[6.548, 0.0, 0.0], [-3.274, 5.671, 0.0], [0.0, 0.0, 10.582]], "symbols": ["Cd", "O", "Zn", "O", "Zn", "O", "Zn", "O", "Zn", "O", "Cd", "O", "Zn", "O", "Zn", "O", "Zn", "O", "Zn", "O", "Zn", "O", "Zn", "O", "Zn", "O", "Zn", "O", "Zn", "O", "Zn", "O"], "positions_A": [[-0.0, 1.89, 1.323], [-0.0, 1.89, 3.307], [1.637, 0.945, 3.968], [1.637, 0.945, 0.661], [-0.0, 1.89, 6.614], [-0.0, 1.89, 8.598], [1.637, 0.945, 9.259], [1.637, 0.945, 5.952], [-1.637, 4.726, 1.323], [-1.637, 4.726, 3.307], [-0.0, 3.78, 3.968], [-0.0, 3.78, 0.661], [-1.637, 4.726, 6.614], [-1.637, 4.726, 8.598], [-0.0, 3.78, 9.259], [-0.0, 3.78, 5.952], [3.274, 1.89, 1.323], [3.274, 1.89, 3.307], [4.911, 0.945, 3.968], [4.911, 0.945, 0.661], [3.274, 1.89, 6.614], [3.274, 1.89, 8.598], [4.911, 0.945, 9.259], [4.911, 0.945, 5.952], [1.637, 4.726, 1.323], [1.637, 4.726, 3.307], [3.274, 3.78, 3.968], [3.274, 3.78, 0.661], [1.637, 4.726, 6.614], [1.637, 4.726, 8.598], [3.274, 3.78, 9.259], [3.274, 3.78, 5.952]]}, "structure_after_relaxing": {"cell_A": [[6.548, 0.0, 0.0], [-3.274, 5.671, 0.0], [0.0, 0.0, 10.556]], "symbols": ["Cd", "O", "Zn", "O", "Zn", "O", "Zn", "O", "Zn", "O", "Cd", "O", "Zn", "O", "Zn", "O", "Zn", "O", "Zn", "O", "Zn", "O", "Zn", "O", "Zn", "O", "Zn", "O", "Zn", "O", "Zn", "O"], "positions_A": [[-0.0, 1.883, 1.307], [-0.0, 1.782, 3.478], [1.661, 0.929, 3.992], [1.769, 0.899, 0.576], [0.0, 1.838, 6.625], [-0.0, 1.871, 8.618], [1.667, 0.946, 9.175], [1.646, 0.92, 5.981], [-1.646, 4.739, 1.236], [-1.754, 4.806, 3.21], [0.0, 3.856, 4.036], [-0.0, 3.913, 0.576], [-1.679, 4.718, 6.637], [-1.666, 4.721, 8.603], [-0.0, 3.791, 9.151], [0.0, 3.769, 6.213], [3.274, 1.889, 1.329], [3.274, 1.888, 3.33], [4.887, 0.929, 3.992], [4.779, 0.899, 0.576], [3.274, 1.896, 6.567], [3.274, 1.912, 8.538], [4.881, 0.946, 9.175], [4.902, 0.92, 5.981], [1.646, 4.739, 1.236], [1.754, 4.806, 3.21], [3.274, 3.79, 3.917], [3.274, 3.76, 0.669], [1.679, 4.718, 6.637], [1.666, 4.721, 8.603], [3.274, 3.763, 9.246], [3.274, 3.777, 5.913]]}}, "superlattice_before_relaxing": {"cell_A": [[6.548, 0.0, 0.0], [-3.274, 5.671, 0.0], [0.0, 0.0, 31.219]], "symbols": ["Zn", "O", "Zn", "O", "Zn", "O", "Zn", "O", "Zn", "O", "Zn", "O", "Zn", "O", "Zn", "O", "Zn", "O", "Zn", "O", "Zn", "O", "Zn", "O", "Zn", "O", "Zn", "O", "Zn", "O", "Zn", "O", "Zn", "O", "Zn", "O", "Zn", "O", "Zn", "O", "Zn", "O", "Zn", "O", "Zn", "O", "Zn", "O", "Cd", "O", "Zn", "O", "Zn", "O", "Zn", "O", "Zn", "O", "Cd", "O", "Zn", "O", "Zn", "O", "Zn", "O", "Zn", "O", "Zn", "O", "Zn", "O", "Zn", "O", "Zn", "O", "Zn", "O", "Zn", "O", "Cd", "O", "Zn", "O", "Zn", "O", "Cd", "O", "Zn", "O", "Zn", "O", "Zn", "O", "Zn", "O"], "positions_A": [[-0.0, 1.89, 1.251], [0.0, 1.89, 3.237], [1.637, 0.945, 3.815], [1.637, 0.945, 0.673], [-0.0, 1.89, 6.379], [0.0, 1.89, 8.366], [1.637, 0.945, 8.944], [1.637, 0.945, 5.801], [-0.0, 1.89, 11.508], [0.0, 1.89, 13.494], [1.637, 0.945, 14.072], [1.637, 0.945, 10.93], [-1.637, 4.726, 1.251], [-1.637, 4.726, 3.237], [-0.0, 3.78, 3.815], [-0.0, 3.78, 0.673], [-1.637, 4.726, 6.379], [-1.637, 4.726, 8.366], [-0.0, 3.78, 8.944], [-0.0, 3.78, 5.801], [-1.637, 4.726, 11.508], [-1.637, 4.726, 13.494], [-0.0, 3.78, 14.072], [-0.0, 3.78, 10.93], [3.274, 1.89, 1.251], [3.274, 1.89, 3.237], [4.911, 0.945, 3.815], [4.911, 0.945, 0.673], [3.274, 1.89, 6.379], [3.274, 1.89, 8.366], [4.911, 0.945, 8.944], [4.911, 0.945, 5.801], [3.274, 1.89, 11.508], [3.274, 1.89, 13.494], [4.911, 0.945, 14.072], [4.911, 0.945, 10.93], [1.637, 4.726, 1.251], [1.637, 4.726, 3.237], [3.274, 3.78, 3.815], [3.274, 3.78, 0.673], [1.637, 4.726, 6.379], [1.637, 4.726, 8.366], [3.274, 3.78, 8.944], [3.274, 3.78, 5.801], [1.637, 4.726, 11.508], [1.637, 4.726, 13.494], [3.274, 3.78, 14.072], [3.274, 3.78, 10.93], [-0.0, 1.883, 16.693], [-0.0, 1.782, 18.864], [1.661, 0.929, 19.378], [1.769, 0.899, 15.961], [0.0, 1.838, 22.011], [-0.0, 1.871, 24.004], [1.667, 0.946, 24.561], [1.646, 0.92, 21.367], [-1.646, 4.739, 16.622], [-1.754, 4.806, 18.596], [0.0, 3.856, 19.422], [0.0, 3.913, 15.962], [-1.679, 4.718, 22.022], [-1.666, 4.721, 23.989], [-0.0, 3.791, 24.537], [0.0, 3.769, 21.599], [3.274, 1.889, 16.714], [3.274, 1.888, 18.716], [4.887, 0.929, 19.378], [4.779, 0.899, 15.961], [3.274, 1.896, 21.952], [3.274, 1.912, 23.923], [4.881, 0.946, 24.561], [4.902, 0.92, 21.367], [1.646, 4.739, 16.622], [1.754, 4.806, 18.596], [3.274, 3.79, 19.303], [3.274, 3.76, 16.055], [1.679, 4.718, 22.022], [1.666, 4.721, 23.989], [3.274, 3.763, 24.632], [3.274, 3.777, 21.298], [-0.0, 1.883, 27.249], [-0.0, 1.782, 29.42], [1.661, 0.929, 29.934], [1.769, 0.899, 26.517], [-1.646, 4.739, 27.178], [-1.754, 4.806, 29.152], [0.0, 3.856, 29.978], [0.0, 3.913, 26.517], [3.274, 1.889, 27.27], [3.274, 1.888, 29.271], [4.887, 0.929, 29.934], [4.779, 0.899, 26.517], [1.646, 4.739, 27.178], [1.754, 4.806, 29.152], [3.274, 3.79, 29.858], [3.274, 3.76, 26.61]]}, "superlattice_after_relaxing": {"cell_A": [[6.548, 0.0, 0.0], [-3.274, 5.671, 0.0], [0.0, 0.0, 31.219]], "symbols": ["Zn", "O", "Zn", "O", "Zn", "O", "Zn", "O", "Zn", "O", "Zn", "O", "Zn", "O", "Zn", "O", "Zn", "O", "Zn", "O", "Zn", "O", "Zn", "O", "Zn", "O", "Zn", "O", "Zn", "O", "Zn", "O", "Zn", "O", "Zn", "O", "Zn", "O", "Zn", "O", "Zn", "O", "Zn", "O", "Zn", "O", "Zn", "O", "Cd", "O", "Zn", "O", "Zn", "O", "Zn", "O", "Zn", "O", "Cd", "O", "Zn", "O", "Zn", "O", "Zn", "O", "Zn", "O", "Zn", "O", "Zn", "O", "Zn", "O", "Zn", "O", "Zn", "O", "Zn", "O", "Cd", "O", "Zn", "O", "Zn", "O", "Cd", "O", "Zn", "O", "Zn", "O", "Zn", "O", "Zn", "O"], "positions_A": [[-0.0, 1.835, 1.263], [-0.0, 1.866, 3.243], [1.642, 0.944, 3.833], [1.652, 0.914, 0.656], [-0.0, 1.891, 6.381], [-0.0, 1.892, 8.357], [1.632, 0.944, 8.948], [1.64, 0.945, 5.806], [0.0, 1.895, 11.528], [0.0, 1.903, 13.513], [1.661, 0.952, 14.044], [1.629, 0.948, 10.924], [-1.671, 4.713, 1.295], [-1.653, 4.723, 3.264], [-0.0, 3.768, 3.797], [0.0, 3.765, 0.87], [-1.631, 4.723, 6.38], [-1.632, 4.726, 8.357], [-0.0, 3.779, 8.951], [-0.0, 3.776, 5.782], [-1.642, 4.725, 11.502], [-1.647, 4.728, 13.475], [-0.0, 3.81, 14.067], [-0.0, 3.781, 10.928], [3.274, 1.887, 1.241], [3.274, 1.888, 3.221], [4.906, 0.944, 3.833], [4.896, 0.914, 0.656], [3.274, 1.884, 6.4], [3.274, 1.886, 8.373], [4.916, 0.944, 8.948], [4.908, 0.945, 5.806], [3.274, 1.899, 11.477], [3.274, 1.916, 13.445], [4.887, 0.952, 14.044], [4.919, 0.948, 10.924], [1.671, 4.713, 1.295], [1.653, 4.723, 3.264], [3.274, 3.764, 3.851], [3.274, 3.768, 0.599], [1.63, 4.723, 6.38], [1.632, 4.726, 8.357], [3.274, 3.784, 8.928], [3.274, 3.773, 5.821], [1.642, 4.725, 11.503], [1.647, 4.728, 13.475], [3.274, 3.782, 14.082], [3.274, 3.788, 10.9], [0.0, 1.888, 16.73], [-0.0, 1.8, 18.901], [1.664, 0.947, 19.392], [1.765, 0.906, 16.002], [0.0, 1.843, 22.008], [0.0, 1.872, 24.003], [1.667, 0.945, 24.541], [1.646, 0.923, 21.381], [-1.657, 4.75, 16.657], [-1.759, 4.823, 18.628], [-0.0, 3.876, 19.431], [-0.0, 3.927, 16.037], [-1.679, 4.721, 22.026], [-1.664, 4.72, 23.991], [0.0, 3.789, 24.528], [0.0, 3.773, 21.61], [3.274, 1.905, 16.719], [3.274, 1.903, 18.729], [4.883, 0.947, 19.392], [4.783, 0.906, 16.002], [3.274, 1.899, 21.946], [3.274, 1.909, 23.916], [4.881, 0.945, 24.541], [4.902, 0.923, 21.381], [1.657, 4.75, 16.657], [1.759, 4.823, 18.628], [3.274, 3.799, 19.317], [3.274, 3.777, 16.074], [1.679, 4.721, 22.026], [1.665, 4.72, 23.991], [3.274, 3.759, 24.606], [3.274, 3.78, 21.311], [0.0, 1.872, 27.215], [-0.0, 1.773, 29.389], [1.664, 0.924, 29.891], [1.771, 0.893, 26.497], [-1.649, 4.733, 27.145], [-1.759, 4.802, 29.121], [-0.0, 3.85, 29.91], [0.0, 3.907, 26.509], [3.274, 1.886, 27.234], [3.274, 1.885, 29.236], [4.883, 0.924, 29.891], [4.778, 0.893, 26.497], [1.649, 4.733, 27.145], [1.759, 4.802, 29.121], [3.274, 3.782, 29.818], [3.274, 3.755, 26.586]]}, "run_times": ["r²SCAN+rVV10 relaxation of a strained layer in VASP, 2 runs (4 to 32 atoms): 126 to 3,145 s each on 16 vCPUs (AMD EPYC, Intel Xeon).", "r²SCAN and HSE06 levels of a strained layer in VASP, 2 runs (4 to 32 atoms): 548 to 3,597 s each on 16 vCPUs (AMD EPYC, Intel Xeon).", "r²SCAN levels of a strained layer, without and with spin–orbit coupling, in VASP, 2 runs (4 to 32 atoms): 53 to 805 s each on 16 vCPUs (Intel Xeon).", "r²SCAN relaxation of the superlattice in VASP, 2 runs (96 atoms): 1,482 to 1,631 s each on 60 vCPUs (AMD EPYC, Intel Xeon)."]}